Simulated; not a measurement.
{"formula": "MnNp3S6", "space_group": "Cmc2_1", "property": "altermagnetism and spin splitting", "method": {"name": "r²SCAN", "program": "dft", "known_error": "Its classing of a given order agreed with a second analysis for all 137 antiferromagnets in our tests, so it is as sure as the calculated order and structure."}, "notes": ["These values belong to the calculated collinear order, which may well not be the real one, and another order would have others.", "The values leave out spin–orbit coupling.", "The remaining notes are on the crystal's structure and ground state.", "A partly filled 5f shell has several states in r²SCAN, and a calculation can end in one that is up to 0.1 eV per atom above the lowest, with another gap and another ranking of the magnetic orders.", "The moments on neptunium are the spins alone, without the orbital moment, which opposes the spin and is usually as large or larger. The real moments on neptunium, and their order, may be quite different, or they may vanish.", "r²SCAN puts the filled 5f levels of neptunium too high and the empty ones too low, so the real gap may be much wider than r²SCAN's.", "The ground state's band edges weren't searched for again with spin–orbit coupling, so its gap with that may be too wide. The ground state's two gaps alone don't show whether spin–orbit coupling has inverted the bands.", "With spin–orbit coupling a gap in r²SCAN is usually too narrow, unless the bands are inverted, so it needn't be nearer the real one than the gap without.", "r²SCAN can choose the wrong magnetic order, or give one to a crystal that really has none."], "caution": "The crystal's structure or ground state is in some doubt; see the notes after the results.", "structure": {"cell": {"a": 10.876, "b": 13.326, "c": 6.601}, "sites": [["Mn", "4a", 0, 0.1956, 0], ["Np", "4a", 0, 0.3932, 0.3876], ["Np", "8b", 0.181, 0.1024, 0.4608], ["S", "4a", 0, 0.0341, 0.1605], ["S", "4a", 0, 0.2258, 0.6435], ["S", "8b", 0.1583, 0.4719, 0.6686], ["S", "8b", 0.1644, 0.2705, 0.1882]], "relaxed_in": "r²SCAN", "starting_structure": "a calculated one from the Alexandria database"}, "values": {"is_altermagnet": false, "largest_spin_moment_within_a_sphere_μB": 4.08, "best_other_order_less_best_altermagnet_meV_per_magnetic_atom": -8.3}, "ground_state": {"method": "r²SCAN", "program": "dft", "energy_above_hull_meV_per_atom": 33, "magnetic_order": "antiferromagnetic"}, "notes_on_the_results": {"notes": ["In the calculated order, spins are parallel out to 3.67 Å, and opposed in half of the Mn–Np2 pairs at 3.83 Å and in all of the Np2–Np2 pairs at 3.94 Å. An element's sites are numbered as they come in the structure. The real crystal's pattern can be another.", "It isn't an altermagnet, since a translation takes one spin's atoms to the other's, which makes the two spins' bands the same at every k-point. Of the orders that were searched, the best altermagnet lies 8.3 meV per Mn or Np atom higher. That compares the best order of each sort on the structure and k-points of the search's rougher runs, and so leaves out what each gains by relaxing.", "The remaining notes are on the crystal's structure and ground state.", "In its magnetic order, a distortion shifts atoms by up to 0.02 Å, which is averaged out in the structure that is given."]}}